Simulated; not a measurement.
{"material": "amorphous Ti₀.₆Hf₀.₄O₁.₄₅N₀.₃₆ on 4H-SiC", "family": "amorphous insulators on GaN and silicon carbide", "design": {"channel": "4H-SiC", "host": "Ti", "guest": "Hf", "share": 0.4, "nitrogen": 0.2}, "what": "band alignment of amorphous Ti₀.₆Hf₀.₄O₁.₄₅N₀.₃₆ on 4H-SiC(0001)", "method": "The line-up is the mean of 10 stacks in r²SCAN, and the insulator's edges are the median of 6 vibrating cells in dielectric-dependent PBE0. All were quenched with the learned potential PET-MAD. The channel's edges are HSE06's, with spin–orbit coupling. The code is our DFT code, but for the channel's lattice and spin–orbit shift and the permittivity, which are VASP's. The interfaces are abrupt, with no interlayer. A stack has a gap if r²SCAN gives it over 0.3 eV at its one k-point. The others are averaged in, and the barriers are unsound if they are the majority. The optical permittivity is from r²SCAN in VASP.", "check_against_measurements": {"summary": "Barriers for holes were compared with 18 photoemission values from three groups, mostly of simple oxides on GaN. A change of insulator within one group's values was 0.63 eV off, against 1.03 eV for predicting no change, but among the metal oxides alone it was hardly better than predicting no change. Barriers for electrons failed the same check (1.6 eV off, no better than no change), and oxynitrides, the interface's own dipole and the other properties are unchecked.", "properties": {"barrier for holes": {"bar": "missed, with an error in a change of 0.63 eV, where 0.5 was allowed and predicting no change gives 1.03", "least_change_taken_as_resolved": "0.65 eV"}}, "failed": {"barrier for electrons": "an error in a change of 1.63 eV, against a bar of 0.50 and 1.60 for predicting no change"}}, "known_limit": "Against 12 measured cases on GaN and SiC, ten of this method's conduction edges were within about 0.8 eV, as often high as low. MgO's was about 3 eV too low, and that of an oxide of Al and Ti 1.5 eV too high. So a change in the barrier for electrons between insulators was no better than predicting none.", "caveats": ["By our own rule, a cell is partly crystallised if its cations' strongest Bragg peak is over half a perfect crystal's. Glassy ones have 0.15 to 0.4 of it, and some lie between.", "The hybrid's gaps of these glasses can miss those of real films by about 2 eV either way. Silica's is 9.9 eV against a measured 8.9 (Afanas'ev and Stesmans, 2000), and MgO's barriers on GaN are 2.3 eV for holes and 0.1 for electrons, against a measured 1.2 and 2.8 (Supardan and colleagues, 2019)."], "percent_of_stacks_with_a_gap": 100.0, "channel_gap_ev": 3.137, "values": {"electron_barrier_ev": -0.622, "hole_barrier_ev": 1.067, "insulator_gap_ev": 3.582, "density_g_cm3": 6.335, "optical_permittivity": 5.743}, "standard_errors_of_sampling": {"electron_barrier_ev": 0.099, "hole_barrier_ev": 0.098, "insulator_gap_ev": 0.072, "density_g_cm3": 0.061, "optical_permittivity": 0.078}, "partly_crystallised_but_counted_with_the_rest": {"stacks": "1 of 10", "cells_of_the_glass": "0 of 6"}, "definitions": "The barrier for holes is the channel's valence edge less the insulator's, and that for electrons is the insulator's conduction edge less the channel's. By our own rule, the glass's valence edge passes over one filled level for every 20 anions, which in oxides usually puts it 0.2 to 0.7 eV under the highest, and with nitrogen can put it further. Its conduction edge passes over up to as many empty levels that are spread over fewer than ten atoms.", "run_times": ["r²SCAN and HSE06 on the channel's crystal in our DFT code (8 atoms): 8 s on 16 vCPUs (Intel Xeon).", "melt, quench and vibrations of the glass with PET-MAD, 6 runs (104 atoms): 2,111 to 2,262 s each on 4 vCPUs (AMD EPYC).", "r²SCAN relaxation of the glass in our DFT code, 6 runs (104 atoms): 177 to 877 s each on 16 vCPUs (AMD EPYC, Intel Xeon).", "levels of the glass in our DFT code, once with HSE06 and twice with dielectric-dependent PBE0, 6 runs (104 atoms): 385 to 1,168 s each on 16 vCPUs (AMD EPYC, Intel Xeon).", "melt and quench of the insulator on the channel with PET-MAD, 10 runs (278 atoms): 1,359 to 2,768 s each on 16 vCPUs (AMD EPYC).", "r²SCAN relaxation of the stack in our DFT code, 10 runs (374 atoms): 246 to 923 s each on 16 vCPUs (AMD EPYC, Intel Xeon)."]}